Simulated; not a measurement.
{"formula": "Ba8Pd2In3", "space_group": "C2/m", "property": "magnetic ground state among collinear orders", "method": {"name": "r²SCAN", "program": "dft", "known_error": "On metals with no moment on V to Ni or in an f shell in our tests, it told rightly whether a magnet has a net moment or is an antiferromagnet in 4 of 7, gave moments to 7 of 18 that have no magnetic order, and made weak magnets' moments several times too large. Its competing phases and elements may have used any of our builds. Put on one zero, their energies agreed within 0.13 meV per atom in nine of ten, but about one magnetic run in fifty ended in another state."}, "notes": ["The moments are spins alone, and a site's is that within a sphere whose radius is about 0.4 of its atom's shortest bond.", "A label such as Ba2 counts that element's sites, in the structure's order.", "This is the lowest state found from two collinear starts."], "caution": "Some of these results are doubtful; see the notes after them.", "values": {"magnetic_order": "ferromagnetic", "kind_of_order_is_decided_in_this_method": false, "net_moment_μB_per_formula_unit": 0.82, "magnetisation_T": 0.018, "site_moments_μB": {"Ba2": 0.04}, "spin_polarisation_at_fermi_level_percent": -5}, "structure": {"cell": {"a": 17.627, "b": 9.854, "c": 6.247, "beta": 98.2}, "sites": [["Ba", "4i", 0.1025, 0, 0.5556], ["Ba", "4i", 0.3093, 0, 0.433], ["Ba", "8j", 0.1261, 0.2722, 0.0387], ["Pd", "4i", 0.2397, 0, 0.9362], ["In", "2a", 0, 0, 0], ["In", "4h", 0, 0.3442, 0.5]], "relaxed_in": "r²SCAN", "starting_structure": "a calculated one from the Alexandria database"}, "ground_state": {"method": "r²SCAN", "program": "dft", "energy_above_hull_meV_per_atom": 97}, "notes_on_the_results": {"notes": ["The polarisation is averaged over about 0.1 eV, and is negative since it favours the minority spin.", "The magnetic order is undecided, since no order with opposed spins was tried. The values are for parallel spins. DFT often gives a metal weak moments that the real one lacks, so this one's may not be real."]}}